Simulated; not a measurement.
{"formula": "Rb3LiZn2F9", "space_group": "P-3m1", "property": "plasma frequency and Fermi velocity", "method": {"name": "r²SCAN", "program": "The DFT code and BoltzTraP2 26.3.1", "known_error": "In our tests on 28 metals, its plasma frequencies missed the measured ones by 13% in the median and were mostly too high, most of all in the magnets Fe and FeSn, at 1.7 and 2.6 times the measured."}, "notes": ["BoltzTraP2 interpolated the bands from 336 irreducible k-points. The sums over the Fermi surface are at 300 K, without spin–orbit coupling. The plasma frequency is Drude's, unscreened. All electrons are taken to have one mean free path λ, which isn't calculated. Correlations that make electrons heavier are left out.", "These are the figures of the magnetic order that is given, and can change much with that order.", "The remaining notes are on the crystal's structure and ground state.", "Without a U, r²SCAN can turn an insulating oxide or halide with moments into a metal.", "r²SCAN can give a metal moments that are too large, or that the real one lacks, and can choose the wrong order."], "caution": "The crystal's structure or ground state is in some doubt; see the notes after the results.", "values": {"plasma_frequency_eV": 0.87, "rms_fermi_velocity_1e5_m_per_s": 1.44, "resistivity_times_mean_free_path_1e-16_ohm_m2": 97.8, "lowest_plasma_frequency_eV": 0.53, "highest_plasma_frequency_eV": 1.0, "resistivity_times_mean_free_path_along_best_axis_1e-16_ohm_m2": 75.7, "resistivity_times_mean_free_path_along_worst_axis_1e-16_ohm_m2": 234, "spin_polarisation_of_current_percent": -100}, "structure": {"cell": {"a": 5.766, "c": 7.096}, "sites": [["Rb", "1a", 0, 0, 0], ["Rb", "2d", "1/3", "2/3", 0.3433], ["Li", "1b", 0, 0, 0.5], ["Zn", "2d", "1/3", "2/3", 0.8313], ["F", "3e", 0.5, 0, 0], ["F", "6i", 0.1708, 0.8292, 0.6778]], "relaxed_in": "r²SCAN", "starting_structure": "a calculated one from the Alexandria database"}, "ground_state": {"method": "r²SCAN", "program": "dft", "energy_above_hull_meV_per_atom": 3, "magnetic_order": "ferromagnetic", "kind_of_order_is_decided_in_this_method": false}, "notes_on_the_results": {"notes": ["The plasma frequency is 1.00 eV in the ab plane and 0.53 along c, with a root mean square of 0.87.", "The resistivity times λ is 75.7 × 10⁻¹⁶ Ω m² in the ab plane and 234 along c, with a harmonic mean of 97.8.", "The mean plasma frequency is 0.00 eV for the majority spin and 0.87 eV for the minority spin, which add in squares. In these sums the two spins have 0.00 and 0.19 states per eV and atom. With one relaxation time, the current's spin polarisation is 100%, in favour of the minority spin.", "The remaining notes are on the crystal's structure and ground state.", "The magnetic order is undecided, since the lowest states are too close to rank with confidence.", "The Zn ions lie on a symmetry axis and, by a rough count from the net moment, may have their d level partly filled, and no run started from a Jahn–Teller distortion that alternates from ion to ion. So r²SCAN could have missed a gap that needs such a distortion, or an order of the orbitals or charges.", "The ground state's Fermi level lies about 0.2 eV below a gap of about 6.1 eV, with 1 hole between them for every 15 atoms."]}, "run_times": {"this_property": ["r²SCAN single point with band energies, 5 runs (15 atoms, 486 k-points, spin-polarised): from 12 s (bands at 131 k-points) to 46 s (bands at 320 k-points) on 16 vCPUs, summing to 2.3 min.", "BoltzTraP2, band interpolation and Boltzmann transport, 3 runs (15 atoms, 6 bands): from 2 s (55 irreducible k-points) to 4 s (336 irreducible k-points) on 4 vCPUs (AMD EPYC), summing to 9 s.", "Together these used 37 vCPU-minutes."]}}